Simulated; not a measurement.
{"formula": "Sr2Mg2As3", "space_group": "C2/m", "property": "relaxed structure and formation energy", "method": {"name": "r²SCAN+rVV10", "program": "dft", "known_error": "On compounds with a large volume per atom in our tests, it missed measured formation enthalpies by 0.06 eV per atom and volumes by 1.7% on average. Its competing phases and elements may have used any of our builds. Put on one zero, their energies agreed within 0.13 meV per atom in nine of ten, but about one magnetic run in fifty ended in another state."}, "notes": ["A learned potential took the relaxation's first steps, and DFT finished it. No distortion of lower symmetry was looked for, except any that an order of spins or orbitals brings, so the crystal may be unstable against one.", "The hull is built from a list of measured and predicted phases of these elements, in the same method. Most of those were relaxed by a learned potential and then loosely by DFT, which in a few left the potential's cell as it was.", "A label such as Sr1 counts that element's sites, in the structure's order.", "Our list of phases has no other structure of this formula, so none was compared."], "caution": "Some of these results are doubtful; see the notes after them.", "values": {"formation_energy_eV_per_atom": -1.174, "energy_above_hull_meV_per_atom": 26, "cohesive_energy_eV_per_atom": 3.56, "band_gap_eV": 0.68, "gap_is_direct": false, "least_direct_gap_eV": 0.79, "density_g_per_cm3": 4.14, "volume_Å3_per_atom": 25.72, "magnetic_order": "none", "dimensions_of_bonding": 3, "is_polar": false, "nearest_neighbours_Å": {"As–As": 2.51, "Mg–As": 2.6, "Sr–As": 3.13}, "neighbours": {"Sr1": "7 As at 3.15 to 3.42 Å", "Sr2": "6 As at 3.13 to 3.21 Å [SrAs₆ octahedron]", "Mg1 and Mg2": "4 As at 2.60 to 2.77 Å [MgAs₄ tetrahedron, angles 104 to 113°]", "As1": "4 Mg (3 at 2.66 and 1 at 2.76 Å) and 3 Sr (1 at 3.13 and 2 at 3.16 Å)", "As2": "3 Mg (1 at 2.60 and 2 at 2.66 Å) and 4 Sr (1 at 3.15, 1 at 3.19 and 2 at 3.26 Å)", "As3": "1 As at 2.51 Å, 1 Mg at 2.77 Å and 6 Sr (2 at 3.21, 2 at 3.25 and 2 at 3.42 Å)"}, "shortest_distances_of_other_pairs_Å": {"Mg–Mg": 3.16, "Sr–Mg": 3.55, "Sr–Sr": 3.74}, "lowest_mixture_of_other_formulas": [{"formula": "SrMg2As2", "space_group": "P-3m1", "share_of_atoms": 0.714, "formation_energy_eV_per_atom": -1.161, "structure_is_from": "the Materials Project"}, {"formula": "SrAs", "space_group": "P-62m", "share_of_atoms": 0.286, "formation_energy_eV_per_atom": -1.297, "structure_is_from": "the Materials Project"}], "energy_above_that_mixture_meV_per_atom": 26}, "structure": {"cell": {"a": 16.411, "b": 4.413, "c": 12.309, "beta": 126.12}, "sites": [["Sr", "4i", 0.1134, 0, 0.4629], ["Sr", "4i", 0.2304, 0, 0.8311], ["Mg", "4i", 0.0878, 0, 0.156], ["Mg", "4i", 0.4595, 0, 0.1829], ["As", "4i", 0.1172, 0, 0.9654], ["As", "4i", 0.3463, 0, 0.6953], ["As", "4i", 0.4256, 0, 0.3782]], "relaxed_in": "r²SCAN+rVV10", "before_relaxation": {"source": "a calculated one, made by putting other elements into a structure from the Materials Project or the Crystallography Open Database and relaxing it with the learned potential PET-OMat", "space_group": "C2/m", "cell": {"a": 16.561, "b": 4.456, "c": 12.428, "beta": 125.99}, "sites": [["Sr", "4i", 0.1131, 0, 0.4625], ["Sr", "4i", 0.2313, 0, 0.8319], ["Mg", "4i", 0.0866, 0, 0.1555], ["Mg", "4i", 0.4594, 0, 0.1847], ["As", "4i", 0.1178, 0, 0.9657], ["As", "4i", 0.3461, 0, 0.6952], ["As", "4i", 0.4244, 0, 0.3784]]}}, "notes_on_the_results": {"notes": ["With a gap as narrow as this crystal's, r²SCAN+rVV10 can put the wrong valley lowest, as it does in Ge.", "Through its 7 As, Sr1 shares faces with 4 Sr, edges with 5 Sr and 3 Mg, and corners with 6 Sr and 7 Mg. Through its 6 As, Sr2 shares a face with 1 Sr, edges with 5 Sr and 5 Mg, and corners with 6 Sr (Sr–As–Sr 127 to 147°) and 7 Mg. Through its 4 As, Mg1 shares edges with 3 Sr and 3 Mg, and corners with 8 Sr and 4 Mg (Mg–As–Mg 110 to 112°). Through its 4 As, Mg2 shares edges with 5 Sr and 2 Mg, and corners with 6 Sr and 4 Mg (Mg–As–Mg 110 to 112°).", "The formation energy is relative to fcc Sr (ferromagnetic in r²SCAN+rVV10, unlike the real metal; the moments lower that metal by about 8 meV per Sr atom), hcp Mg and grey As.", "The relaxed crystal is itself among the listed phases, one built by analogy with a form of Sr₂Zn₂As₃.", "No moments survive from a start with parallel spins.", "The band gap is indirect, from the zone-boundary point k = (1, 0, 0) to the zone-boundary point k = (1, 0, −0.5). The least direct gap lies at a point near k = (0.53, 0, 0). Here k is in the reciprocal axes of the conventional cell.", "At its size, the gap in r²SCAN+rVV10 is typically 20 to 40% too narrow, by our tests, and can be under half the real one."]}, "run_times": {"relaxation_and_ground_state": ["The learned potential PET-MAD, first guess at the structure, which DFT may not use (14 atoms): 13 s on 4 vCPUs (AMD EPYC).", "r²SCAN+rVV10 single point (14 atoms, 30 k-points, spin-polarised): 19 s on 4 vCPUs (AMD EPYC).", "r²SCAN+rVV10 single point (14 atoms, 120 k-points): 11 s on 16 vCPUs (AMD EPYC).", "r²SCAN+rVV10 relaxation (14 atoms, 81 k-points, 5 steps): 14 s on 16 vCPUs (AMD EPYC).", "r²SCAN+rVV10 single point with band energies, 3 runs (14 atoms, 81 k-points): from 10 s (bands at 11 k-points) to 25 s (bands at 139 k-points) on 16 vCPUs (AMD EPYC), summing to 49 s.", "Together these used 22 vCPU-minutes."]}}